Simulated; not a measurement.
{"formula": "Si2Se", "space_group": "Cmcm", "property": "relaxed structure and formation energy", "method": {"name": "r²SCAN+rVV10", "program": "dft", "known_error": "On layered crystals in our tests, it missed measured formation enthalpies by 0.08 eV per atom and volumes by 1.9% on average. Its competing phases and elements may have used one too. Put on one zero, their energies agreed within 0.13 meV per atom in nine of ten, but about one magnetic run in fifty ended in another state."}, "notes": ["The hull is built from a list of measured and predicted phases of these elements, in the same method. Most of those were relaxed by a learned potential and then loosely by DFT, which in a few left the potential's cell as it was.", "A label such as Si1 counts that element's sites, in the structure's order.", "The formation energy is relative to diamond Si and trigonal Se.", "Our list of phases has no other structure of this formula, so none was compared."], "caution": "Some of these results are doubtful; see the notes after them.", "structure": {"cell": {"a": 3.909, "b": 19.45, "c": 3.606}, "sites": [["Si", "4c", 0, 0.0371, 0.25], ["Si", "4c", 0, 0.6048, 0.25], ["Se", "4c", 0, 0.3201, 0.25]], "relaxed_in": "r²SCAN+rVV10", "before_relaxation": {"source": "a calculated one from the Alexandria database", "space_group": "Cmcm", "cell": {"a": 3.949, "b": 20.761, "c": 3.629}, "sites": [["Si", "4c", 0, 0.0349, 0.25], ["Si", "4c", 0, 0.5984, 0.25], ["Se", "4c", 0, 0.3305, 0.25]]}}, "values": {"formation_energy_eV_per_atom": -0.199, "energy_above_hull_meV_per_atom": 53, "cohesive_energy_eV_per_atom": 4.31, "band_gap_eV": 0.0, "states_at_fermi_level_per_eV_per_atom": 0.013, "unenhanced_sommerfeld_coefficient_mJ_per_K2_per_mol_of_atoms": 0.03, "density_g_per_cm3": 3.27, "volume_Å3_per_atom": 22.84, "magnetic_order": "none", "dimensions_of_bonding": 2, "is_polar": false, "nearest_neighbours_Å": {"Si–Si": 2.31, "Si–Se": 2.32}, "neighbours": {"Si1": "4 Si (2 at 2.31 and 2 at 2.36 Å) [tetrahedron, angles 103 to 112°]", "Si2": "2 Se at 2.32 Å and 2 Si at 2.36 Å", "Se": "2 Si at 2.32 Å (102° apart)"}, "lowest_mixture_of_other_formulas": [{"formula": "SiSe2", "space_group": "P2_1/c", "share_of_atoms": 0.5, "formation_energy_eV_per_atom": -0.504, "structure_is_by_analogy": true}, {"formula": "Si", "share_of_atoms": 0.5}], "energy_above_that_mixture_meV_per_atom": 53}, "notes_on_the_results": {"notes": ["DFT reaches this structure both by itself and after a learned potential has taken the relaxation's first steps. No distortion of lower symmetry was looked for, except any that an order of spins or orbitals brings, so the crystal may be unstable against one.", "The states at the Fermi level are averaged over about 0.1 eV. The mesh of k-points doesn't resolve so few, so they and the Sommerfeld coefficient are only rough.", "The strongest bonds, judged by their lengths, form layers, and the shortest contact between those is Se–Se at 3.81 Å.", "The SiSe₂ in the mixture lies 15 meV per atom below a measured form, which is in space group Ibam (COD 2107125).", "No moments survive from a start with parallel spins.", "Any gap is under 0.05 eV, as the valence and conduction bands touch or nearly do. They are at most 0.04 eV apart.", "Its bands, in r²SCAN+rVV10, touch or overlap only slightly, and that functional can close a real gap."]}, "run_times": {"relaxation_and_ground_state": ["The learned potential PET-MAD, first guess at the structure, which DFT may not use (6 atoms): 12 s on 4 vCPUs (Intel Xeon).", "r²SCAN+rVV10 single point, 4 runs (6 atoms): from 8 s (270 k-points, spin-polarised, light settings) to 12 s (80 k-points, spin-polarised) on 4 vCPUs (Intel Xeon), summing to 39 s.", "r²SCAN+rVV10 relaxation, 3 runs (6 atoms): from 11 s (100 k-points, 6 steps) to 20 s (80 k-points, 6 steps) on 4 vCPUs, summing to 43 s.", "r²SCAN+rVV10 relaxation (6 atoms, 640 k-points, 4 steps): 7 s on 16 vCPUs (AMD EPYC).", "r²SCAN+rVV10 single point with band energies, 2 runs (6 atoms, 320 k-points): 7 s (bands at 4 k-points) and 10 s (bands at 288 k-points) on 4 vCPUs.", "r²SCAN+rVV10 single point with band energies (6 atoms, 320 k-points, bands at 890 k-points): 10 s on 16 vCPUs (AMD EPYC).", "Together these used 12 vCPU-minutes."]}}